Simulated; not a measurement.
{"reaction": "Ge(NH2)2 → Ge(NH2) + NH2", "what": "Loss of NH2 from diamidogermanium as a radical, in the gas", "ligands": {"NH2": "amido"}, "about": "Each species is calculated as one uncharged molecule in vacuum, in its lowest form found, whatever its form in a real solid, liquid or vapour. Molecules are chosen to fill series, and some have never been made.", "series": ["Loss of NH2 from M(NH2)2 as a radical, in the gas", "Loss of X from GeX2 as a radical, in the gas"], "method": {"program": "The DFT code, in Gaussian basis sets, with all electrons and scalar relativity (X2C).", "structures": "Shapes, conformers and spins were searched with the learned potential OrbMol-v2. The lowest few of each spin were then relaxed in PBE0-D3(BJ), which also gave the harmonic vibrations. That used x2c-TZVPPall on C and H, and the energies' basis on other atoms.", "energies": "Single points on those structures, each with a search for lower electronic states, in x2c-TZVPPall (quadruple zeta from K on) with added diffuse functions, and with no counterpoise correction. Open shells are unrestricted, and so is a singlet where that lowers it. Each species has the spin that is lowest in ωB97M-V, which is the main method. ωB97M(2) is a double hybrid.", "CCSD(T)": "On restricted Hartree–Fock orbitals, in x2c-TZVPPall, plus MP2's change on going to x2c-QZVPPall with added diffuse functions. Hf to Hg instead have cc-pwCVTZ-PP and cc-pwCVQZ-PP, with core potentials. The valence is correlated, with any shells just under it, and the rest is frozen. It isn't extrapolated to a complete basis.", "thermal_terms": "An ideal gas at 1 bar, of rigid rotors with PBE0-D3(BJ)'s unscaled harmonic vibrations. The entropy of modes under about 100 cm⁻¹ is damped by Grimme's formula. Only one conformer counts, so entropies and free energies of floppy molecules are rough. All the methods share these terms, and the spin–orbit shift.", "charges_and_bond_orders": "Intrinsic charges and spin populations come from the DFT code's own form of intrinsic atomic orbitals, and bond orders are Wiberg–Mayer indices in similar orbitals.", "spin_orbit_coupling": "Only degenerate radicals' first-order lowering is counted, from their PBE0 orbitals, or for a free atom from the DFT code's built-in PBE atom."}, "check_against_measurements": "This reaction counts as unchecked, as the check had too few cases like it. On 36 measured main-group bond enthalpies (nearly all to H, halogens or alkyls, and none of them to Ga or In), ωB97M-V is off by a mean of 10 kJ/mol (3.1%), and passes the marks that were set beforehand.", "check_of_the_search": "Of 139 random reactions that were searched again, with 2.5 times the effort and other random starts, 0 of 263 species and 2 of 32 saddles came out over 4 kJ/mol lower. The largest fall in a barrier was 41 kJ/mol (13%). The reaction enthalpies moved by a mean of 0.1 kJ/mol (0.04%). That leaves out 1 whose repeat hadn't ended.", "products_less_reactants": {"enthalpy_at_298_K_kJ_per_mol": {"ωB97M-V": 354.2, "PBE0-D3(BJ)": 345.5, "r²SCAN-D4": 340.0, "ωB97M(2)": 360.6, "CCSD(T)": 350.3}, "agreement": "The 5 values agree on its sign. They span 21 kJ/mol, or 6% of ωB97M-V's.", "its_parts_kJ_per_mol": {"ωB97M-V electronic energy": 368.0, "spin–orbit shift": 0.0, "PBE0-D3(BJ) zero-point energy": -18.6, "heating to 298 K": 4.8}, "PBE0-D3(BJ)_entropy_at_298_K_J_per_mol_K": 152, "ωB97M-V_Gibbs_energy_at_1_bar_kJ_per_mol": {"298 K": 309, "500 K": 278, "700 K": 249}, "D3(BJ)_dispersion's_part_of_PBE0's_value_kJ_per_mol": 4.7}, "the_broken_bond_in_PBE0-D3(BJ)": {"ligand": "NH2", "distances_Å": {"Ge–N": 1.824}, "bond_order": 1.1, "relaxed_force_constant_N_per_m": 355, "ligand's_intrinsic_charge_e": -0.31, "ligand's_Bader_charge_e": -0.56, "electronic_energy_to_part_the_unrelaxed_fragments_kJ_per_mol": 364, "their_relaxation_afterwards_kJ_per_mol": {"the rest": -1, "the ligand": -6}}, "ceilings_on_the_rate": {"method": "A rough ceiling, as no path was searched: the equilibrium constant, times the rate at which the two products would rejoin if every collision of hard spheres 5 Å across did so, and at most kT/h. A barrier to rejoining, a change of spin or the need to line up makes the real rate lower, perhaps by powers of ten. It's the forward rate alone, in the high-pressure limit, so a small molecule at a reactor's pressure can be far slower, and a surface far faster. The rates aren't checked against measurements, and an error of 10 kJ/mol changes one 8-fold at 300 °C. The methods share their entropies, whose error can be tenfold too, and isn't in the spread.", "200 °C": {"log10_of_the_rate_per_s": {"ωB97M-V": -21.1, "PBE0-D3(BJ)": -20.2, "r²SCAN-D4": -19.6, "ωB97M(2)": -21.8, "CCSD(T)": -20.7}, "spread_across_methods_in_powers_of_ten": 2.3, "in_ωB97M-V": {"set_by": "the products' parting", "ΔH_kJ_per_mol": 353, "log10_of_the_prefactor_of_exp(−ΔH/RT)_per_s": 17.8}}, "300 °C": {"log10_of_the_rate_per_s": {"ωB97M-V": -14.4, "PBE0-D3(BJ)": -13.6, "r²SCAN-D4": -13.1, "ωB97M(2)": -15.0, "CCSD(T)": -14.0}, "spread_across_methods_in_powers_of_ten": 1.9, "in_ωB97M-V": {"set_by": "the products' parting", "ΔH_kJ_per_mol": 352, "log10_of_the_prefactor_of_exp(−ΔH/RT)_per_s": 17.7}}, "400 °C": {"log10_of_the_rate_per_s": {"ωB97M-V": -9.7, "PBE0-D3(BJ)": -9.0, "r²SCAN-D4": -8.6, "ωB97M(2)": -10.2, "CCSD(T)": -9.4}, "spread_across_methods_in_powers_of_ten": 1.6, "in_ωB97M-V": {"set_by": "the products' parting", "ΔH_kJ_per_mol": 351, "log10_of_the_prefactor_of_exp(−ΔH/RT)_per_s": 17.6}}}, "species": [{"species": "Ge(NH2)2", "name": "diamidogermanium", "formula": "H4GeN2", "spin": "singlet", "spins_tried": ["singlet", "triplet"], "starts_relaxed": {"by the learned potential": 38, "by DFT, until clearly higher": 6}, "in_PBE0-D3(BJ)": {"bonds_to_the_centre": [{"ligand": "NH2", "count": 2, "distances_Å": {"Ge–N": 1.824}, "bond_order": 1.1, "relaxed_force_constant_N_per_m": 355, "ligand's_intrinsic_charge_e": -0.31}], "angles_degrees": {"N–Ge–N": [97]}, "centre's_charge_e": {"intrinsic": 0.62, "Bader": 1.12}, "dipole_moment_D": 1.29, "highest_filled_level_eV": -7.0, "orbital_gap_eV": 6.24, "zero_point_energy_kJ_per_mol": 132.8, "entropy_at_298_K_J_per_mol_K": 295, "strongest_harmonic_infrared_bands_[cm⁻¹,km/mol]": [[308, 363], [659, 52], [680, 128], [798, 56], [3713, 47]], "atoms_Å": "Ge 0.000 0.000 0.000; N 0.801 -1.569 -0.472; H 1.735 -1.684 -0.833; H 0.316 -2.445 -0.385; N 1.398 1.100 -0.402; H 1.331 2.094 -0.266; H 2.296 0.825 -0.767"}}, {"species": "Ge(NH2)", "name": "amidogermanium", "formula": "H2GeN", "spin": "doublet", "⟨S²⟩_in_ωB97M-V": 0.753, "spins_tried": ["doublet", "quartet"], "starts_relaxed": {"by the learned potential": 34, "by DFT, until clearly higher": 6}, "in_PBE0-D3(BJ)": {"bonds_to_the_centre": [{"ligand": "NH2", "count": 1, "distances_Å": {"Ge–N": 1.812}, "bond_order": 1.28, "relaxed_force_constant_N_per_m": 377, "ligand's_intrinsic_charge_e": -0.24}], "centre's_charge_e": {"intrinsic": 0.24, "Bader": 0.53}, "centre's_intrinsic_spin_population": 1.01, "dipole_moment_D": 1.46, "highest_filled_level_eV": -4.63, "orbital_gap_eV": 2.83, "zero_point_energy_kJ_per_mol": 63.7, "entropy_at_298_K_J_per_mol_K": 253, "strongest_harmonic_infrared_bands_[cm⁻¹,km/mol]": [[475, 197], [698, 96], [1557, 17], [3566, 12], [3670, 45]], "atoms_Å": "Ge 0.000 0.000 0.000; N 0.414 -0.723 1.609; H 0.929 -0.241 2.330; H 0.156 -1.656 1.893"}}, {"species": "NH2", "name": "aminyl radical", "formula": "H2N", "smiles": "[NH2]", "spin": "doublet", "⟨S²⟩_in_ωB97M-V": 0.753}], "run_times": ["search over shapes, conformers and spins, with the learned potential OrbMol-v2, 3 runs (3 to 7 atoms): 13 to 39 s each on 4 vCPUs (AMD EPYC).", "PBE0-D3(BJ) relaxations and vibrations, in the DFT code, 3 runs (3 to 7 atoms): 11 to 192 s each on 4 vCPUs (AMD EPYC).", "single points in four functionals, with PBE0's charges and bond orders, in the DFT code, 3 runs (3 to 7 atoms): 13 to 43 s each on 4 vCPUs (AMD EPYC).", "CCSD(T) in a triple-zeta basis, and MP2 in a quadruple-zeta one, in the DFT code (7 atoms): 15 s on 8 vCPUs (AMD EPYC).", "CCSD(T) in a triple-zeta basis, and MP2 in a quadruple-zeta one, in the DFT code, 2 runs (3 to 4 atoms): 6 to 22 s each on 4 vCPUs (AMD EPYC).", "PBE0-D3(BJ) single points of the two unrelaxed fragments, in the DFT code (4 atoms): 7 s on 4 vCPUs (AMD EPYC)."]}